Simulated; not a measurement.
{"formula": "Sr2Rh2Ir", "space_group": "Immm", "property": "relaxed structure and formation energy", "method": {"name": "r²SCAN", "program": "dft", "known_error": "On alloys and other crystals with few anions or none in our tests, it missed measured formation enthalpies by 0.05 eV per atom and volumes by 1.5% on average. Its competing phases and elements may have used any of our builds. Put on one zero, their energies agreed within 0.13 meV per atom in nine of ten, but about one magnetic run in fifty ended in another state."}, "notes": ["A learned potential took the relaxation's first steps, and DFT finished it. No distortion of lower symmetry was looked for, except any that an order of spins or orbitals brings, so the crystal may be unstable against one.", "The values with spin–orbit coupling rest on a further run, with no atom moved and the spins started along c. All the others leave it out.", "The hull is built from a list of measured and predicted phases of these elements, in the same method. Most of those were relaxed by a learned potential and then loosely by DFT, which in a few left the potential's cell as it was.", "In our tests the cohesive energies of 22 transition metals missed by 0.4 eV per atom on average, and a compound carries its elements' errors in proportion.", "The states at the Fermi level are averaged over about 0.1 eV.", "The formation energy is relative to fcc Sr (ferromagnetic in r²SCAN, unlike the real metal; the moments lower that metal by about 8 meV per Sr atom), fcc Rh and fcc Ir.", "Our list of phases has no other structure of this formula, so none was compared.", "The magnetic orders were compared without spin–orbit coupling, which is strong on Rh, and can change which is lowest.", "r²SCAN can give a metal moments that are too large, or that the real one lacks, and can choose the wrong order."], "caution": "Some of these results are doubtful; see the notes after them.", "structure": {"cell": {"a": 4.506, "b": 5.189, "c": 9.582}, "sites": [["Sr", "4i", 0, 0, 0.3039], ["Rh", "4g", 0, 0.2569, 0], ["Ir", "2b", 0, 0.5, 0.5]], "relaxed_in": "r²SCAN", "before_relaxation": {"source": "a calculated one from the Alexandria database", "space_group": "Immm", "cell": {"a": 4.505, "b": 5.299, "c": 9.572}, "sites": [["Sr", "4i", 0, 0, 0.3022], ["Rh", "4g", 0, 0.2565, 0], ["Ir", "2b", 0, 0.5, 0.5]]}}, "values": {"formation_energy_eV_per_atom": -0.274, "energy_above_hull_meV_per_atom": 37, "cohesive_energy_eV_per_atom": 4.59, "band_gap_eV": 0.0, "states_at_fermi_level_per_eV_per_atom": 0.55, "unenhanced_sommerfeld_coefficient_mJ_per_K2_per_mol_of_atoms": 1.29, "density_g_per_cm3": 8.5, "volume_Å3_per_atom": 22.4, "magnetic_order": "antiferromagnetic", "kind_of_order_is_decided_in_this_method": false, "net_moment_μB_per_formula_unit": 0.0, "formation_energy_with_spin_orbit_eV_per_atom": -0.27, "band_gap_with_spin_orbit_eV": 0.0, "states_at_fermi_level_with_spin_orbit_per_eV_per_atom": 0.59, "dimensions_of_bonding": 3, "is_polar": false, "nearest_neighbours_Å": {"Rh–Rh": 2.52, "Rh–Ir": 2.62, "Sr–Rh": 3.19}, "neighbours": {"Sr": "6 Rh (4 at 3.19 and 2 at 3.20 Å), 4 Ir (2 at 3.20 and 2 at 3.68 Å) and 5 Sr (4 at 3.59 and 1 at 3.76 Å)", "Rh": "2 Rh at 2.52 and 2.67 Å, 2 Ir at 2.62 Å and 6 Sr (4 at 3.19 and 2 at 3.20 Å)", "Ir": "4 Rh at 2.62 Å and 8 Sr (4 at 3.20 and 4 at 3.68 Å) [distorted icosahedron]"}, "lowest_mixture_of_other_formulas": [{"formula": "SrRh2", "space_group": "Fd-3m", "share_of_atoms": 0.6, "formation_energy_eV_per_atom": -0.278, "structure_is_from": "the Materials Project"}, {"formula": "SrIr", "space_group": "P6_3/mmc", "share_of_atoms": 0.4, "formation_energy_eV_per_atom": -0.361, "structure_is_by_analogy": true}], "energy_above_that_mixture_meV_per_atom": 37}, "notes_on_the_results": {"notes": ["The magnetic order is undecided, since the lowest states are too close to rank with confidence."]}, "run_times": {"relaxation_and_ground_state": ["The learned potential PET-MAD, first guess at the structure, which DFT may not use (5 atoms): 13 s on 4 vCPUs (AMD EPYC).", "r²SCAN single point, 10 runs: from 8 s (5 atoms, 96 k-points, spin-polarised) to 30 s (5 atoms, 784 k-points, spin-polarised) on 4 vCPUs (AMD EPYC), summing to 3.0 min.", "r²SCAN single point, 7 runs (10 atoms, spin-polarised): from 8 s (216 k-points, light settings) to 16 s (240 k-points, light settings) on 16 vCPUs (AMD EPYC), summing to 85 s.", "r²SCAN relaxation, 2 runs (spin-polarised, 5 steps): 11 s (5 atoms, 432 k-points) and 23 s (10 atoms, 392 k-points) on 16 vCPUs (AMD EPYC).", "r²SCAN single point with band energies (10 atoms, 392 k-points, bands at 195 k-points, spin-polarised): 20 s on 16 vCPUs (AMD EPYC).", "r²SCAN single point with density of states (10 atoms, 108 k-points, 864-point k-mesh for the density of states, spin-polarised): 26 s on 16 vCPUs (AMD EPYC).", "r²SCAN+SOC single point with density of states (10 atoms, 108 k-points, 864-point k-mesh for the density of states): 2.0 min on 16 vCPUs (AMD EPYC).", "Together these used 88 vCPU-minutes."]}}